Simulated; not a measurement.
{"formula": "Fe3O4", "space_group": "P2/m", "property": "Bader charges", "method": {"name": "r²SCAN+U (U = 2.5 eV on Fe), with Bader's analysis of the density", "program": "our DFT code", "known_error": "In our tests on over 100 crystals, our DFT code's and VASP's mean charges of an element differed by 0.01 e in the median, and by about 0.3 e at most, in perchlorates, where our DFT code's match a calculation with all the electrons."}, "notes": ["Sites are numbered by element in the order of the structure's list, and are given only where an element's atoms differ by 0.05 e or more.", "A Bader charge is not an oxidation state: in a salt it's usually smaller, and in an alloy it also counts how the atoms share the space.", "Our own script averages the atoms' charges, and gives any maximum of the density on a bond between two like atoms of a non-metal or metalloid to those atoms.", "The remaining notes are on the crystal's structure and ground state.", "A real form can lie above another if it is made at high pressure or temperature. DFT can also misrank two forms, as r²SCAN puts rutile above anatase, and hcp Co above bcc.", "In our tests on oxides, the gap in r²SCAN with a U missed measured ones by 0.5 eV on average, and was about as often too wide as too narrow.", "r²SCAN+U can choose the wrong magnetic order, or give one to a crystal that really has none."], "caution": "The crystal's structure or ground state is in some doubt; see the notes after the results.", "values": {"mean_charges_e": {"Fe": 1.74, "O": -1.31}, "charges_of_unlike_sites_e": {"Fe1": 1.9, "Fe2": 1.5, "Fe3": 1.89, "Fe4": 1.5, "Fe5": 1.82, "Fe6": 1.45, "Fe7": 1.9}, "mean_basin_volumes_Å3": {"Fe": 8.8, "O": 12.4}}, "structure": {"cell": {"a": 5.938, "b": 5.974, "c": 8.565, "beta": 90.14}, "sites": [["Fe", "1a", 0, 0, 0], ["Fe", "1d", 0.5, 0, 0], ["Fe", "1f", 0, 0.5, 0.5], ["Fe", "1h", 0.5, 0.5, 0.5], ["Fe", "2m", 0.2481, 0, 0.6217], ["Fe", "2n", 0.251, 0.5, 0.8782], ["Fe", "4o", 0.2508, 0.251, 0.2511], ["O", "2m", 0.007, 0, 0.2424], ["O", "2m", 0.4846, 0, 0.2568], ["O", "2n", 0.018, 0.5, 0.2669], ["O", "2n", 0.4789, 0.5, 0.2619], ["O", "4o", 0.2385, 0.2542, 0.4917], ["O", "4o", 0.2422, 0.2357, 0.0207]], "relaxed_in": "r²SCAN+U (U = 2.5 eV on Fe)", "starting_structure": "a calculated one from the Materials Project"}, "ground_state": {"method": "r²SCAN+U", "program": "our DFT code", "energy_above_hull_meV_per_atom": 9, "magnetic_order": "ferrimagnetic"}, "notes_on_the_results": {"notes": ["The remaining notes are on the crystal's structure and ground state.", "The crystal lies 9 meV per atom above another structure of this formula, one from the Materials Project in space group Imma."]}, "run_times": {"this_property": ["Our DFT code, r²SCAN+U single point with Bader charges (28 atoms, 140 k-points, spin-polarised): 89 s on 16 vCPUs (AMD EPYC)."]}}